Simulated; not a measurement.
{"series": "The ions of HfClₙ(NH2)2, in the gas", "what_changes": "the number of Cl ligands, n", "about": "These values are gathered from the members' own records, and the series may have further members that aren't given here. A pair of members is compared in the methods that have both. The methods disagree on it if two put it in opposite orders, each by more than any stated margin, and it's otherwise too close to tell if one is within that margin. Signs are counted likewise. A percentage is null where the mean size is within the margin. Agreement between methods doesn't show that they're right.", "quantities": [{"quantity": "the vertical ionisation energy, in eV", "methods_and_checks": ["Single points in PySCF, in a triple-zeta basis with diffuse functions (quadruple zeta for CCSD(T)), on ωB97X-D3(BJ) structures, with a shared spin–orbit shift and, unless the value is vertical, zero-point energy. A member may never have been made. The check that follows covers only the members that are marked as within it. On 24 measured vertical ionisation energies of transition metals' compounds (d⁰ and d¹⁰ halides and oxides, metallocenes and two carbonyls), ωB97M-V is off by a mean of 0.22 eV (2.3%), which passes the limit of 5% that was set beforehand, as do its trends."], "members": [{"member": "Hf(NH2)2", "ωB97M-V": 6.63, "PBE0-D3(BJ)": 6.4, "r²SCAN-D4": 6.26, "B2GP-PLYP-D3(BJ)": 6.5, "CCSD(T)": 6.69}, {"member": "HfCl(NH2)2", "ωB97M-V": 6.6, "PBE0-D3(BJ)": 6.64, "r²SCAN-D4": 6.7, "B2GP-PLYP-D3(BJ)": 6.58, "CCSD(T)": 6.61}, {"member": "HfCl2(NH2)2", "ωB97M-V": 9.94, "PBE0-D3(BJ)": 9.68, "r²SCAN-D4": 9.43, "B2GP-PLYP-D3(BJ)": 9.88, "CCSD(T)": 9.97}], "agreement": {"margin": 0.05, "all methods": {"on_each_member's_sign": {"agree": 3, "disagree": 0}, "on_each_pair's_order": {"agree": 2, "disagree": 1}}, "PBE0-D3(BJ) against ωB97M-V": {"on_each_member's_sign": {"agree": 3, "disagree": 0}, "on_each_pair's_order": {"agree": 2, "disagree": 0, "too_close_to_tell": 1}, "mean_difference": -0.15, "mean_absolute_difference_as_percent_of_the_mean_size": 2.3, "mean_absolute_difference_in_changes_between_members_as_percent_of_their_mean_size": 9.0}, "r²SCAN-D4 against ωB97M-V": {"on_each_member's_sign": {"agree": 3, "disagree": 0}, "on_each_pair's_order": {"agree": 2, "disagree": 0, "too_close_to_tell": 1}, "mean_difference": -0.26, "mean_absolute_difference_as_percent_of_the_mean_size": 4.2, "mean_absolute_difference_in_changes_between_members_as_percent_of_their_mean_size": 18.3}, "B2GP-PLYP-D3(BJ) against ωB97M-V": {"on_each_member's_sign": {"agree": 3, "disagree": 0}, "on_each_pair's_order": {"agree": 2, "disagree": 0, "too_close_to_tell": 1}, "mean_difference": -0.07, "mean_absolute_difference_as_percent_of_the_mean_size": 0.9, "mean_absolute_difference_in_changes_between_members_as_percent_of_their_mean_size": 3.3}, "CCSD(T) against ωB97M-V": {"on_each_member's_sign": {"agree": 3, "disagree": 0}, "on_each_pair's_order": {"agree": 2, "disagree": 0, "too_close_to_tell": 1}, "mean_difference": 0.0333, "mean_absolute_difference_as_percent_of_the_mean_size": 0.4, "mean_absolute_difference_in_changes_between_members_as_percent_of_their_mean_size": 1.5}}}, {"quantity": "the adiabatic ionisation energy, in eV", "methods_and_checks": ["Single points in PySCF, in a triple-zeta basis with diffuse functions (quadruple zeta for CCSD(T)), on ωB97X-D3(BJ) structures, with a shared spin–orbit shift and, unless the value is vertical, zero-point energy. A member may never have been made. Each ion has the lowest form that any start reached. Other isomers weren't searched for, and may lie lower. The check that follows covers only the members that are marked as within it. On 23 measured adiabatic ionisation energies of transition metals' compounds (small oxides, carbonyls, Cp compounds and three monofluorides), ωB97M-V is off by a mean of 0.22 eV (2.9%), which passes the limit of 5% that was set beforehand, as do its trends."], "members": [{"member": "Hf(NH2)2", "ωB97M-V": 6.36, "PBE0-D3(BJ)": 6.1, "r²SCAN-D4": 5.88, "B2GP-PLYP-D3(BJ)": 6.26, "CCSD(T)": 6.47}, {"member": "HfCl(NH2)2", "ωB97M-V": 6.42, "PBE0-D3(BJ)": 6.43, "r²SCAN-D4": 6.47, "B2GP-PLYP-D3(BJ)": 6.42, "CCSD(T)": 6.48}, {"member": "HfCl2(NH2)2", "ωB97M-V": 9.23, "PBE0-D3(BJ)": 8.96, "r²SCAN-D4": 8.82, "B2GP-PLYP-D3(BJ)": 9.17, "CCSD(T)": 9.24}], "agreement": {"margin": 0.05, "all methods": {"on_each_member's_sign": {"agree": 3, "disagree": 0}, "on_each_pair's_order": {"agree": 2, "disagree": 0, "too_close_to_tell": 1}}, "PBE0-D3(BJ) against ωB97M-V": {"on_each_member's_sign": {"agree": 3, "disagree": 0}, "on_each_pair's_order": {"agree": 3, "disagree": 0}, "mean_difference": -0.173, "mean_absolute_difference_as_percent_of_the_mean_size": 2.5, "mean_absolute_difference_in_changes_between_members_as_percent_of_their_mean_size": 9.8}, "r²SCAN-D4 against ωB97M-V": {"on_each_member's_sign": {"agree": 3, "disagree": 0}, "on_each_pair's_order": {"agree": 3, "disagree": 0}, "mean_difference": -0.28, "mean_absolute_difference_as_percent_of_the_mean_size": 4.3, "mean_absolute_difference_in_changes_between_members_as_percent_of_their_mean_size": 18.5}, "B2GP-PLYP-D3(BJ) against ωB97M-V": {"on_each_member's_sign": {"agree": 3, "disagree": 0}, "on_each_pair's_order": {"agree": 3, "disagree": 0}, "mean_difference": -0.0533, "mean_absolute_difference_as_percent_of_the_mean_size": 0.7, "mean_absolute_difference_in_changes_between_members_as_percent_of_their_mean_size": 3.5}, "CCSD(T) against ωB97M-V": {"on_each_member's_sign": {"agree": 3, "disagree": 0}, "on_each_pair's_order": {"agree": 2, "disagree": 0, "too_close_to_tell": 1}, "mean_difference": 0.06, "mean_absolute_difference_as_percent_of_the_mean_size": 0.8, "mean_absolute_difference_in_changes_between_members_as_percent_of_their_mean_size": 3.5}}}, {"quantity": "the adiabatic electron affinity, in eV", "methods_and_checks": ["Single points in PySCF, in a triple-zeta basis with diffuse functions (quadruple zeta for CCSD(T)), on ωB97X-D3(BJ) structures, with a shared spin–orbit shift and, unless the value is vertical, zero-point energy. A member may never have been made. Each ion has the lowest form that any start reached. Other isomers weren't searched for, and may lie lower. The check that follows covers only the members that are marked as within it. On 36 measured adiabatic electron affinities of transition metals' compounds (mostly oxides and carbonyls, with only two halides), ωB97M-V is off by a mean of 0.20 eV (9.8%), which passes the limit of 12% that was set beforehand, as do its trends."], "members": [{"member": "Hf(NH2)2", "note": "Hf(NH2)2⁻ holds its electron so weakly that more diffuse functions might bind it markedly more.", "ωB97M-V": 0.05, "PBE0-D3(BJ)": 0.21, "r²SCAN-D4": 0.43, "B2GP-PLYP-D3(BJ)": 0.08, "CCSD(T)": 0.11}, {"member": "HfCl(NH2)2", "ωB97M-V": 0.55, "PBE0-D3(BJ)": 0.47, "r²SCAN-D4": 0.39, "B2GP-PLYP-D3(BJ)": 0.64, "CCSD(T)": 0.75}, {"member": "HfCl2(NH2)2", "ωB97M-V": 0.2, "PBE0-D3(BJ)": 0.16, "r²SCAN-D4": 0.2, "B2GP-PLYP-D3(BJ)": 0.17, "CCSD(T)": 0.27}], "agreement": {"margin": 0.05, "all methods": {"on_each_member's_sign": {"agree": 2, "disagree": 0, "too_close_to_tell": 1}, "on_each_pair's_order": {"agree": 1, "disagree": 1, "too_close_to_tell": 1}}, "PBE0-D3(BJ) against ωB97M-V": {"on_each_member's_sign": {"agree": 2, "disagree": 0, "too_close_to_tell": 1}, "on_each_pair's_order": {"agree": 2, "disagree": 0, "too_close_to_tell": 1}, "mean_difference": 0.0133, "mean_absolute_difference_as_percent_of_the_mean_size": 35.0, "mean_absolute_difference_in_changes_between_members_as_percent_of_their_mean_size": 48.0}, "r²SCAN-D4 against ωB97M-V": {"on_each_member's_sign": {"agree": 2, "disagree": 0, "too_close_to_tell": 1}, "on_each_pair's_order": {"agree": 1, "disagree": 1, "too_close_to_tell": 1}, "mean_difference": 0.0733, "mean_absolute_difference_as_percent_of_the_mean_size": 67.5, "mean_absolute_difference_in_changes_between_members_as_percent_of_their_mean_size": 108.0}, "B2GP-PLYP-D3(BJ) against ωB97M-V": {"on_each_member's_sign": {"agree": 2, "disagree": 0, "too_close_to_tell": 1}, "on_each_pair's_order": {"agree": 3, "disagree": 0}, "mean_difference": 0.03, "mean_absolute_difference_as_percent_of_the_mean_size": 18.7, "mean_absolute_difference_in_changes_between_members_as_percent_of_their_mean_size": 24.0}, "CCSD(T) against ωB97M-V": {"on_each_member's_sign": {"agree": 2, "disagree": 0, "too_close_to_tell": 1}, "on_each_pair's_order": {"agree": 3, "disagree": 0}, "mean_difference": 0.11, "mean_absolute_difference_as_percent_of_the_mean_size": 41.2, "mean_absolute_difference_in_changes_between_members_as_percent_of_their_mean_size": 28.0}}}, {"quantity": "the peak of the total cross section for ionisation by electrons, in Å²", "methods_and_checks": ["The binary-encounter-Bethe (BEB) model, on PySCF's Hartree–Fock orbitals with its threshold moved to DFT's ionisation energy, or on G₀W₀'s levels from ωB97X-D3(BJ). Both have core potentials beyond Ne. On 1 measured peak cross section of a transition metal's compound, BEB on Hartree–Fock's levels is off by 0.30 Å² (2.0%), but that is too few to judge."], "members": [{"member": "Hf(NH2)2", "BEB on Hartree–Fock's levels": 10.8, "BEB on G₀W₀'s levels": 12.1}, {"member": "HfCl(NH2)2", "BEB on Hartree–Fock's levels": 12.9, "BEB on G₀W₀'s levels": 14.5}, {"member": "HfCl2(NH2)2", "BEB on Hartree–Fock's levels": 14.9, "BEB on G₀W₀'s levels": 16.9}], "agreement": {"BEB on G₀W₀'s levels against BEB on Hartree–Fock's levels": {"on_each_member's_sign": {"agree": 3, "disagree": 0}, "on_each_pair's_order": {"agree": 3, "disagree": 0}, "mean_difference": 1.63, "mean_absolute_difference_as_percent_of_the_mean_size": 12.7, "mean_absolute_difference_in_changes_between_members_as_percent_of_their_mean_size": 17.1}}}, {"quantity": "the mean static electronic polarisability, in Å³", "methods_and_checks": ["ωB97M-V without its VV10 term, in PySCF, with all electrons in x2c-TZVPPall and diffuse functions. The polarisability is the electronic part alone, from the dipole in small static fields. The check that follows covers only the members that are marked as within it. On 16 measured polarisabilities (of hydrides, halides, three metallocenes and OsO4), ωB97M-V is off by a mean of 0.31 Å³ (3.6%), which passes the limit of 6% that was set beforehand, as do its trends."], "members": [{"member": "Hf(NH2)2", "ωB97M-V": 14.6}, {"member": "HfCl(NH2)2", "ωB97M-V": 12.3}, {"member": "HfCl2(NH2)2", "ωB97M-V": 12.8}]}]}